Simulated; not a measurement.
{"formula": "Pd3VTe4", "space_group": "R3m", "property": "optical response and colour of a metal", "method": {"name": "r²SCAN+rVV10", "program": "dft", "known_error": "In our tests on 21 metals, its reflectance near 633 nm missed the measured one by 4 percentage points in the median, but by 19 to 28 in copper, TiN and AuAl₂, and in an earlier test by 38 in VN."}, "notes": ["The spectrum is that of independent particles, without local fields or spin–orbit coupling. The free electrons' damping isn't calculated, but taken as 0.1 eV. The transitions between bands are smeared by 0.1 eV, and their lifetimes, which would smooth peaks and dips, are left out.", "A reflectance is a flat surface's at normal incidence, and the colour is that of its mirror reflection in daylight. They and ε are means over polarisations. The film is free-standing and has that mean ε, and the sunlight is AM1.5G. The sphere is far smaller than the wavelength, and a value for a range is a mean over photon energy. The dip is the lowest clear local minimum from 390 to 750 nm, and its place is only rough.", "The lowest plasmon is taken as the first energy at which ε₁ rises through zero with an ε₂ under 2, or under 5 if that zero is sharp. The strongest peak of energy loss can lie far higher. Over 8 eV ε₁ often grazes zero, so the plasmon can be many eV wide, and another zero could have counted. Its energy hasn't been tested against measurement."], "structure": {"cell": {"a": 7.933, "c": 11.665}, "sites": [["Pd", "9b", 0.1528, 0.8472, 0], ["V", "3a", 0, 0, 0.186], ["Te", "3a", 0, 0, 0.4065], ["Te", "9b", 0.1573, 0.8427, 0.7762]], "relaxed_in": "r²SCAN+rVV10", "starting_structure": "a calculated one from the Alexandria database"}, "values": {"unscreened_plasma_energy_of_free_electrons_eV": 2.57, "least_unscreened_plasma_energy_over_polarisations_eV": 2.1, "polarisation_of_plasmon_and_onset": "across c", "lowest_plasmon_eV": 16.19, "interband_onset_eV": null, "reflectance_percent": {"450 nm": 42, "550 nm": 41, "633 nm": 43, "650 nm": 43}, "permittivity_at_633_nm": {"ε1": 3.4, "ε2": 13}, "dip_in_reflectance": {"wavelength_nm": 500, "reflectance_percent": 39}, "interband_ε2": {"0.5 eV": 37, "0.75 eV": 20, "1 eV": 10, "1.25 eV": 13, "1.5 eV": 14, "2 eV": 13, "3 eV": 11, "5 eV": 4.0}, "colour_CIELAB": {"L*": 70, "a*": 2, "b*": -1, "C*": 3}, "sunlight_absorbed_by_an_opaque_piece_percent": 55, "daylight_through_a_10_nm_film_percent": 36, "width_of_hyperbolic_range_eV": 0.0, "absorption_of_a_small_sphere_in_water_um2_per_um3": {"400 to 700 nm": 18, "700 to 1350 nm": 7.6}, "mean_interband_ε2_from_800_to_2500_nm": 17}, "ground_state": {"method": "r²SCAN+rVV10", "program": "dft", "energy_above_hull_meV_per_atom": 138, "magnetic_order": "none"}, "notes_on_the_results": {"notes": ["The free electrons' plasma energy is 2.57 eV (2.8 across c and 2.1 along c). The plasmon is given for light polarised across c, where the crystal conducts best. That polarisation's ε₁ first rises through zero at 1.03 eV, but with an ε₂ of 11 that is too damped to count as a plasmon. The lowest zero that is sharp, or has little loss, is the plasmon at 16.19 eV.", "Up to 8 eV, the mean ε₂ of the transitions between bands has local peaks of 16 at 1.4 eV and 5.9 at 5.7 eV. For light polarised across c, the ε₂ of the transitions between bands is already over 1 at 0.3 eV, the lowest energy that is looked at, so no onset is given. A clear window, in which it stays under 1 just above the plasmon, is looked for only where the plasmon lies under 5 eV.", "At 633 nm, depending on the polarisation, it reflects 41% across c and 47% along c, a contrast of 7 points by the unrounded values.", "Between 0.5 and 5 eV, a small sphere of it in water absorbs with its most prominent peak at 3.76 eV, where its cross-section for each volume is 63 μm² per μm³ and ε is −0.99 + 4.6i for the polarisation that absorbs most. The sphere's plasmon needs ε₁ near −3.5 and a small ε₂.", "From 2.67 eV to 3.23 eV, ε₁ is negative for one polarisation and positive for another, and that is the widest of several such stretches. But to count as hyperbolic it has to be larger in size than ε₂ in both, and no such range is 0.05 eV wide. Within that stretch it comes nearest at 2.96 eV, where ε is −1.7 + 10i across c and 6.6 + 12i along c."]}, "run_times": {"this_property": ["r²SCAN+rVV10 single point with independent-particle optics (8 atoms, 7×7×7 k-mesh, 145 bands, k·p interpolation between the k-points): 1.9 min on 4 vCPUs (AMD EPYC)."]}}